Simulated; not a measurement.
{"property": "adsorption energy", "adsorbate": "Si(OEt)4", "adsorbate_name": "tetraethoxysilane", "adsorbate_formula": "C8H20O4Si", "surface": "bare Rh(111)", "series": ["Adsorption of the compounds SiX4 on bare Rh(111), changing the ligands", "Adsorption of Si(OEt)4 on the close-packed faces of bare metals, changing the metal"], "definition": "The energy of the slab with one adsorbate, less those of the relaxed clean slab and the free adsorbate, so that a negative one means binding. It has no zero-point, thermal or spin–orbit term.", "method": "Plane-wave PAW DFT, with a dipole correction and Gaussian smearing of 0.2 eV, extrapolated to none. r²SCAN+rVV10 relaxed the slabs at a cutoff of 570 eV with a shifted 2×2 mesh, and their energies are single points with a Γ-centred 3×3 mesh. rev-vdW-DF2 and vdW-DF2 each relaxed the lowest structure and its references again, with no search of its own (so a looser form may be lower in it) and with the slab scaled to its own lattice, at 510 eV (570 for vdW-DF2). The free adsorbate is in a box, at Γ with 0.01 eV of smearing, relaxed from a conformer that the learned potential OrbMol chose. The DFT code's cutoffs are the middle of a smooth edge, and its single points have its search for lower electronic states. The slab's runs have no spin, though r²SCAN+rVV10 would lower the clean one's free energy at this smearing by 0.10 eV by making it magnetic, which is probably an artefact.", "slab": "The slab was cut from the bulk crystal, with 4 atomic layers. The lowest 2 are held at the bulk's places. Its cell has 64 Rh, and one adsorbate on one side, which is 1.01 per nm².", "search": "The learned potential PET-MAD with D3 and another learned potential proposed poses from 240 starts and 48 further moves. DFT took a few steps in 10 trials, and went on to relax 5. The search was for the whole molecule, and didn't look for its reactions, whose products may lie much lower. Starts were put in contact, so a barrier may lie between the gas and a structure here.", "known_errors": "Against 16 measured energies of NH₃ and small organic molecules on Cu, Ag, Au and Pt, r²SCAN+rVV10 failed our check. It missed them by 0.22 eV on average (31% of their mean), always binding too strongly, and changes between like cases by 0.22 eV (42%). The other methods' errors in the energies were 11% in rev-vdW-DF2, 34% in vdW-DF2 and 55% in RPBE (4 cases). None of those adsorbates had Si. Against the RPA on its own structures, on Cu, Ru, Mo and TiN, r²SCAN+rVV10 bound molecules more strongly by 0.42 eV on average (44%, in 38 cases), and atoms and radicals by 0.45 eV (12%, in 17). rev-vdW-DF2 did so by 21% and 13%. In 70 random cases, two searches that were at least as thorough as this one differed by over 0.05 eV in five (by up to 1.2 eV, or about 50%), and in a sixth only one of them found a minimum with the molecule whole. So a lower structure is missed in a few per cent or more. In 25 cases, 1.3 to 2 times the area moved the energy by 0.02 eV on average (1%), and 0.19 at most. On ten metallic faces two more held layers moved CO's and O's energies by 0.06 eV on average (2%), and by 0.13 at most.", "adsorption_energy_eV": {"r²SCAN+rVV10": -1.88, "rev-vdW-DF2": -1.4, "vdW-DF2": -1.05}, "agreement": "The 3 functionals agree on the sign. They span 0.83 eV, or 44% of r²SCAN+rVV10's value.", "log10_of_the_desorption_rate_per_s": {"about": "Only an estimate, which takes the binding energy for the barrier. Its prefactor of 1e16 per second is assumed, and could be off by two or three powers of ten. Each 0.1 eV of error in the energy is about another, and r²SCAN+rVV10 mostly binds too strongly, so the true rate is probably higher, and may lie outside the range. A reaction may come first.", "150 °C": {"r²SCAN+rVV10": -6, "range_over_the_functionals": [-6, 3]}, "300 °C": {"r²SCAN+rVV10": -1, "range_over_the_functionals": [-1, 7]}}, "in_r²SCAN+rVV10": {"geometry": {"about": "A bond here is a distance within 0.4 Å of the sum of two covalent radii, or 0.3 Å with H.", "binding": "3 of its O are each bonded to 1 Rh of the surface.", "bonds_to_the_surface": {"adsorbate O (which had bonds to 1 C and 1 Si) to surface Rh": {"ang": [2.34, 2.34, 2.36], "bond_index_ICOBI": [0.13, 0.13, 0.12]}}, "height_of_its_lowest_O_over_the_outermost_Rh_ang": 2.38, "its_most_changed_bonds_free_and_adsorbed_ang": {"C–O": [[1.427, 1.453], [1.427, 1.452], [1.427, 1.451], [1.427, 1.433]], "Si–O": [[1.625, 1.637], [1.625, 1.635], [1.625, 1.629], [1.625, 1.627]]}, "largest_move_in_the_slab_but_for_H_ang": {"Rh": 0.06}, "shortest_distance_to_its_periodic_images_ang": 2.7}, "parts_of_the_energy_eV": {"straining_the_slab": 0.06, "straining_the_adsorbate": 0.27, "between_its_periodic_images_without_the_slab": -0.04, "joining_the_two_in_those_shapes": -2.17}, "rVV10's_term_within_the_whole_eV": -1.08, "bader_charges_e": {"net_on_the_adsorbate's_atoms": -0.02, "at_its_closest_bonds_before_and_after": {"adsorbate O (which had bonds to 1 C and 1 Si)": [-1.42, -1.39], "surface Rh": [-0.06, 0.06]}}, "dipole_of_the_free_adsorbate_debye": 0.01, "work_function_clean_and_covered_eV": [5.23, 3.03], "d_band_centre_of_the_clean_site_from_the_fermi_level_eV": {"Rh": -1.91}, "other_relaxed_structures": [{"binding": "2 of its O are each bonded to 1 Rh of the surface.", "closest_bonds": ["adsorbate O (which had bonds to 1 C and 1 Si) to surface Rh, 2.33 Å", "adsorbate O (which had bonds to 1 C and 1 Si) to surface Rh, 2.33 Å"], "energy_from_the_same_zero_eV": -1.84}, {"binding": "Its H is near enough to the surface's Rh for a long or partial bond.", "closest_bonds": ["adsorbate H (which had bonds to 1 C) to surface Rh, 2.10 Å"], "energy_from_the_same_zero_eV": -1.57}], "structure": {"about": "In Å, from the slab's nearest atom, with z along the outward normal.", "cell_ang": [[10.714, 0.0, 0.0], [-5.357, 9.279, 0.0], [0.0, 0.0, 30.0]], "adsorbate": ["Si 1.37 -0.82 2.88", "C 4.35 1.44 3.37", "C 3.94 0.03 3.04", "O 2.66 0.03 2.35", "H 3.64 1.92 4.04", "H 4.41 2.04 2.45", "H 5.34 1.44 3.83", "H 3.87 -0.60 3.93", "H 4.66 -0.44 2.35", "C 0.47 0.13 6.47", "C 1.48 0.23 5.35", "O 1.37 -0.92 4.50", "H 0.59 0.97 7.16", "H -0.55 0.15 6.08", "H 0.61 -0.80 7.03", "H 1.33 1.15 4.78", "H 2.50 0.25 5.76", "C -1.59 1.39 3.42", "C -1.23 -0.02 3.03", "O 0.05 -0.02 2.34", "H -0.87 1.82 4.12", "H -1.64 2.02 2.53", "H -2.58 1.39 3.88", "H -1.15 -0.69 3.89", "H -1.96 -0.44 2.33", "C 0.58 -4.38 3.43", "C 1.78 -3.54 3.08", "O 1.35 -2.36 2.35", "H 0.03 -4.66 2.52", "H 0.91 -5.30 3.92", "H -0.09 -3.85 4.10", "H 2.33 -3.22 3.96", "H 2.47 -4.08 2.41"], "nearest_atoms_of_the_slab": ["Rh 0.00 0.00 0.00", "Rh 1.36 -2.36 0.00", "Rh 2.71 0.00 0.00", "Rh -2.68 -0.02 -0.06", "Rh 2.70 -4.67 -0.06", "Rh 4.04 2.32 -0.06", "Rh 5.39 -0.02 -0.06", "Rh 0.00 -4.67 -0.06", "Rh -1.33 2.32 -0.06", "Rh -1.35 -2.35 -0.06", "Rh 4.06 -2.35 -0.06", "Rh 6.71 2.30 -0.06", "Rh 1.35 2.33 -0.06", "Rh -4.00 -2.34 -0.05", "Rh -2.67 -4.65 -0.05", "Rh 5.37 -4.65 -0.05"]}}, "as_the_other_functionals_relaxed_it": {"rev-vdW-DF2": {"lattice_longer_by_percent": 0.6, "bond_from_its_O_to_Rh_ang": 2.4}, "vdW-DF2": {"lattice_longer_by_percent": 4.3, "binding": "Its O is near enough to the surface's Rh for a long or partial bond.", "distance_from_its_O_to_Rh_ang": 2.69}}, "orbital_levels_from_the_vacuum_eV": {"about": "An empty level within 1.2 eV of the vacuum is left out.", "r²SCAN+rVV10": {"free_adsorbate": {"highest_filled": -6.66}}}, "runs_below": "They are those on the slab with its adsorbate, and any that ran out of memory. The references' had like inputs, and are left out with their warnings. The first steps were stopped after six on purpose, which the DFT code can call a failure.", "run_times": ["run in the DFT code that needed more memory: 47 s on 8 vCPUs (AMD EPYC).", "relaxations with a learned potential, and not DFT (97 atoms): 52 s on one shared H100.", "search for poses with the learned potential PET-MAD-S 1.6.0 and D3 (97 atoms): 1,602 s on 16 vCPUs (Intel Xeon).", "r²SCAN+rVV10 first steps from several poses in the DFT code, 3 runs (97 atoms): 608 to 2,388 s each on 8 vCPUs (AMD EPYC, Intel Xeon).", "r²SCAN+rVV10 relaxation, 5 runs (97 atoms): 97 to 963 s each on 8 vCPUs (AMD EPYC, Intel Xeon).", "r²SCAN+rVV10 single point, 4 runs (97 atoms): 362 to 2,464 s each on 8 vCPUs (AMD EPYC, Intel Xeon).", "rev-vdW-DF2 relaxation (97 atoms): 476 s on 8 vCPUs (AMD EPYC).", "rev-vdW-DF2 single point (97 atoms): 88 s on 8 vCPUs (AMD EPYC).", "vdW-DF2 relaxation (97 atoms): 669 s on 8 vCPUs (Intel Xeon).", "vdW-DF2 single point (97 atoms): 150 s on 16 vCPUs (Intel Xeon)."]}